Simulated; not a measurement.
{"formula": "Cr4O3F9", "space_group": "P1", "property": "band gap", "method": {"name": "HSE06, without phonons or spin–orbit coupling", "program": "dft", "known_error": "In our tests on 44 magnetic insulators of 3d metals, HSE06 missed the measured gap, mostly an edge of absorption, by 0.7 eV on average, and was usually too wide."}, "notes": ["The least direct gap is taken within one spin.", "HSE06 can hold up moments and open a false gap in a compound that is really a metal, as many with one d electron or a mixed valence are.", "Coordinates of k are in the reciprocal axes of the conventional cell.", "The remaining notes are on the crystal's structure and ground state.", "r²SCAN+U can choose the wrong magnetic order, or give one to a crystal that really has none."], "caution": "The crystal's structure or ground state is in some doubt; see the notes after the results.", "structure": {"cell": {"a": 4.86, "b": 5.187, "c": 8.553, "alpha": 73.17, "beta": 89.48, "gamma": 62.45}, "sites": [["Cr", "1a", 0, 0, 0], ["Cr", "1a", 0.2131, 0.509, 0.7342], ["Cr", "1a", 0.5196, 0.9968, 0.4984], ["Cr", "1a", 0.7719, 0.519, 0.2398], ["O", "1a", 0.0933, 0.2598, 0.8213], ["O", "1a", 0.9428, 0.7658, 0.1816], ["O", "1a", 0.9575, 0.7583, 0.565], ["F", "1a", 0.0191, 0.2515, 0.1231], ["F", "1a", 0.0733, 0.2557, 0.4341], ["F", "1a", 0.4466, 0.7455, 0.6878], ["F", "1a", 0.4489, 0.7519, 0.0546], ["F", "1a", 0.5005, 0.2601, 0.6214], ["F", "1a", 0.5115, 0.7518, 0.3715], ["F", "1a", 0.5718, 0.2722, 0.9274], ["F", "1a", 0.5745, 0.2591, 0.3079], ["F", "1a", 0.9927, 0.7615, 0.8672]], "relaxed_in": "r²SCAN+U (U = 1 eV on Cr)", "starting_structure": "a calculated one from the Alexandria database"}, "values": {"band_gap_eV": 1.85, "gap_type": "indirect", "valence_top_at": "zone-boundary point k = (0.5, 0.5, 0.5)", "conduction_bottom_at": "Γ", "least_direct_gap_eV": 1.9, "least_direct_gap_at": "zone-boundary point k = (0, 0.5, 0)", "sizes_of_the_largest_moments_within_atomic_spheres_μB": {"Cr": 2.38, "O": 0.48}}, "ground_state": {"method": "r²SCAN+U", "program": "dft", "energy_above_hull_meV_per_atom": 86, "band_gap_eV": 0.54, "magnetic_order": "ferromagnetic", "kind_of_order_is_decided_in_this_method": false}, "notes_on_the_results": {"notes": ["Both edges belong to the majority spin.", "The remaining notes are on the crystal's structure and ground state.", "The magnetic order is undecided, since the lowest states are too close to rank with confidence."]}, "run_times": {"this_property": ["HSE06 single point with band energies (16 atoms, 48 k-points, bands at 8 k-points, spin-polarised): 91 s on 16 vCPUs (AMD EPYC)."]}}